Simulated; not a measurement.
{"formula": "MgCd4Se5", "space_group": "I-4", "property": "point defect", "of": {"defect": "Li on Cd's site"}, "method": {"name": "HSE06 supercell at one k-point, with the atoms held where r²SCAN+rVV10 left them after a search in PBEsol, and corrected for its size", "program": "VASP 6.6.1, with our DFT code for the band gap and the permittivities, and pydefect 0.10.1 for the correction", "known_error": "Only two deep acceptors' levels were checked, which were 0.06 and 0.13 eV deeper than measured; it binds localised holes less deeply than our study in r²SCAN, by up to 2 eV in the widest gaps."}, "notes": ["Charges from +1 to −1 were calculated, in a supercell of 50 atoms whose images lie 9.6 Å apart. There, at one mean-value k-point, away from Γ, VASP relaxed nine defect structures with PBEsol, and then, with r²SCAN+rVV10, the best at each charge that the defect held. A relaxation stops, often at its first step in the second functional, once it is predicted to gain under 4 meV more in the first or 8 meV in the second, and that gain is counted. One that runs out of steps may have up to 50 meV left. The size correction (after Kumagai and Oba) uses a static permittivity of 9.0.", "This Li has no valence electron left to give once the defect's charge is −1, so at +1 the further holes are on the host's atoms. Only the nearest neighbours are listed, so longer bonds may be left out.", "The remaining notes are on the crystal's structure and ground state.", "The gap in r²SCAN+rVV10 is typically 20 to 30% too narrow, by our tests."], "caution": "Some of these results are doubtful; see the notes after them.", "values": {"host_band_gap_eV": 1.94, "stable_charges": [1, -1], "further_charges_may_be_stable": true, "transition_levels": [{"charges": "+1/-1", "above_valence_band_eV": 0.33, "below_conduction_band_eV": 1.61}]}, "structure": {"cell": {"a": 9.589, "c": 6.065}, "sites": [["Mg", "2a", 0, 0, 0], ["Cd", "8g", 0.1003, 0.2984, 0.5008], ["Se", "2c", 0, 0.5, 0.25], ["Se", "8g", 0.0973, 0.8044, 0.757]], "relaxed_in": "r²SCAN+rVV10", "starting_structure": "a calculated one, made by putting other elements into a structure from the Materials Project or the Crystallography Open Database and relaxing it with the learned potential PET-OMat"}, "ground_state": {"method": "r²SCAN+rVV10", "program": "our DFT code", "energy_above_hull_meV_per_atom": 6, "magnetic_order": "none"}, "notes_on_the_results": {"notes": ["VASP then ran HSE06 on three of the defect's structures and on the perfect cell, with the atoms held. Those are the states that were stable in r²SCAN or might become so, and the hybrid hasn't tested any other charge. The valence-band top is the perfect cell's highest level, moved by r²SCAN's step from its k-point to the true top, and the gap of 1.9 eV is HSE06's by our DFT code.", "As the Fermi level rises through the gap, the defect's charge goes from +1 to −1. (+1/−1) lies 0.33 eV above the valence-band top and 1.61 eV below the conduction-band bottom. It takes more than one electron at once (negative U), and there the charge 0 lies 0.21 eV higher by a hydrogen-like estimate.", "Counting from the valence-band top, the study from r²SCAN+rVV10's energies, in the same gap, has (+1/0) unsettled at 0.01 eV; (0/−1) at 0.29 eV. That study's energy at a charge of 0 isn't plain r²SCAN's, whose self-interaction tends to spread a carrier. The trapped hole's energy is taken from its orbital, as calculated in the same structure without that carrier.", "At a charge of −1, it has 4 Se at 2.54 Å, where Cd had 4 Se at 2.64 Å. At a charge of +1, it has 4 Se at 2.42 to 2.56 Å, where Cd had 4 Se at 2.64 Å, and lies 0.5 Å off the site, and 2 Se atoms have moved 0.9 to 1.0 Å off their sites, and two Se have formed a bond of 2.43 Å.", "A charge of 0 came out stable in r²SCAN, and here its energy is only an estimate, so the level that skips it may be false."]}, "run_times": {"this_property": ["Our DFT code, r²SCAN single point, 2 runs (10 atoms): 7 s (32 k-points) and 14 s (160 k-points) on 4 vCPUs (AMD EPYC).", "Our DFT code, r²SCAN single point with band energies, 2 runs (10 atoms, 32 k-points): 7 s (bands at 3 k-points) and 23 s (bands at 45 k-points) on 4 vCPUs (AMD EPYC).", "Our DFT code, HSE06 single point (10 atoms, 45 k-points): 44 s on 16 vCPUs (Intel Xeon).", "Our DFT code, r²SCAN single point with band energies (10 atoms, 81 k-points, bands at 4 k-points): 11 s on 4 vCPUs (AMD EPYC).", "Our DFT code, r²SCAN DFPT Γ-point phonons, permittivity and Born charges with their ground state (10 atoms, 48 k-points, 192-point k-mesh for the density and further k-points of its own for the field's response): 6.6 min on 4 vCPUs (Intel Xeon Platinum 8488C).", "pydefect, finite-size charge corrections, 17 runs: 2 to 4 s each on 4 vCPUs, summing to 38 s.", "Its runs, timed or not, include those on the perfect crystal, and the semilocal search for the defect's structures."]}}